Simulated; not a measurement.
{"material": "amorphous B₅₀Si₅₀ oxide", "family": "silicate glasses and oxynitrides", "design": {"base": "Si", "second": "B", "second_percent": 50, "third": null, "third_percent": 0, "fourth": null, "fourth_percent": 0, "nitrogen": 0}, "nominal_atomic_percent": {"B": 18.18, "O": 63.64, "Si": 18.18}, "method": "One cell of this glass, which learned potentials quenched from the melt and DFT then relaxed. One cell's values scatter about the glass's. Springs kept the hot anions from pairing. So fast a quench leaves more disorder than a real glass has, and the composition may really crystallise or unmix. VASP then calculated the cells in r²SCAN+rVV10 at one k-point, without spin. A cell counts as relaxed if no force is over 0.15 eV/Å. A learned potential proposes how the ions follow a strain or a field, and directions in which it slides are pinned. That can leave one cell's modulus a fifth too high. The moduli are Voigt's averages, an upper bound. Neighbours are counted within 1.32 times the cation's usual distance to its three nearest anions, and their means are over the cations. The mean bond length averages each kind of bond's median. The formation energy is from the elements' crystals and molecules, whose runs had their own cutoff and k-meshes, with no correction. The electrons' responses are plain r²SCAN's. The spectrum is of independent electrons on a finer mesh, with the empty bands raised by HSE06's shift. Tauc's line is fitted where α is 30,000 to 200,000 per cm, and no gap is given where it ends well below the cells' lowest transitions. The index is at 633 nm, from ε∞ in a finite field, with that spectrum's dispersion.", "check_against_measurements": {"summary": "Against measurements on dense films and bulk glasses of oxides and oxynitrides, this method's mean error, and its root-mean-square error in a change, were: density 1% low and 5% (45 cases); Young's modulus 18% low and 21% (29 cases); index 1% high and 3% (34 cases); dielectric constant κ 3% low and 37% (76 cases); Tauc gap 13% low and 23% (31 cases, and 1 with no value). Over amorphous materials of all sorts, they were 1% high and 2% for 50 bond lengths, and 1% high and 13% for 53 coordination numbers. No formation energy or thermal conductivity was compared.", "properties": {"density": {"bar": "met", "least_change_taken_as_resolved": "12%"}, "Young's modulus": {"bar": "missed, with an error in a change of 21% (23% among films), against a bar of 11% and 64% for predicting no change", "least_change_taken_as_resolved": "26%"}, "refractive index": {"bar": "missed, with an error in a change of 4.1% among films, against a bar of 3.5% and 19% for predicting no change", "least_change_taken_as_resolved": "7%"}, "dielectric constant κ": {"bar": "missed, with an error in a change of 37% (45% among films), against a bar of 15% and 90% for predicting no change", "least_change_taken_as_resolved": "57%"}, "Tauc gap": {"bar": "missed, with an error in a change of 23%, against a bar of 9% and 39% for predicting no change", "least_change_taken_as_resolved": "26%"}, "mean bond length": {"bar": "missed, with an error in a change of 2.7% among films, against a bar of 2% and 22% for predicting no change", "least_change_taken_as_resolved": "4%"}, "mean coordination number": {"bar": "missed, with an error in a change of 13% (15% among films), against a bar of 10% and 69% for predicting no change", "least_change_taken_as_resolved": "17%"}}}, "atoms_in_the_cell": {"B": 18, "O": 63, "Si": 18}, "density_g_per_cm3": 1.911, "youngs_modulus_gpa": 35.571, "mean_coordination": 3.5, "mean_bond_length_angstrom": 1.511, "formation_energy_ev_per_atom": -2.76, "bulk_modulus_gpa": 19.236, "shear_modulus_gpa": 14.923, "failures": [], "structure_from_the_learned_potential": {"cubic_cell_side_angstrom": 11.382, "positions_angstrom": {"B": [[1.662, 3.354, 6.411], [10.411, 0.782, 3.861], [9.183, 2.782, 4.796], [1.785, 8.069, 3.821], [0.917, 8.255, 6.03], [7.132, 6.183, 11.284], [7.953, 3.269, 2.635], [2.095, 10.862, 1.67], [9.972, 8.47, 5.344], [0.344, 9.251, 0.656], [10.145, 9.529, 8.679], [7.658, 10.056, 0.877], [7.249, 4.82, 9.152], [6.735, 6.074, 6.956], [6.385, 2.845, 0.778], [0.251, 3.666, 8.465], [0.873, 8.821, 9.692], [9.826, 3.143, 7.095]], "O": [[4.156, 10.209, 4.929], [3.128, 10.147, 7.384], [6.236, 4.768, 3.33], [7.876, 1.022, 8.992], [4.096, 5.731, 2.22], [7.085, 5.828, 8.259], [10.494, 4.09, 7.809], [9.945, 8.223, 4.01], [2.095, 0.832, 1.455], [11.332, 2.11, 0.672], [6.896, 9.211, 1.696], [9.727, 10.731, 8.235], [1.813, 7.862, 6.977], [10.958, 8.025, 6.194], [9.306, 8.555, 9.12], [8.599, 4.339, 2.063], [0.917, 7.624, 2.862], [0.765, 3.739, 5.454], [1.993, 5.217, 3.725], [2.806, 10.355, 2.715], [5.284, 11.161, 2.693], [2.877, 2.871, 6.052], [7.891, 7.239, 10.922], [8.155, 2.876, 3.922], [4.554, 0.878, 6.511], [10.849, 4.632, 3.332], [5.287, 3.043, 5.118], [6.647, 8.644, 9.083], [9.744, 11.076, 4.31], [1.424, 10.055, 0.819], [1.329, 8.849, 4.857], [9.907, 1.846, 7.549], [6.649, 5.101, 6.008], [9.966, 6.659, 1.957], [4.315, 5.52, 4.87], [0.28, 3.468, 9.807], [7.147, 2.506, 1.861], [8.951, 9.203, 5.887], [10.265, 1.996, 4.477], [11.301, 0.632, 2.847], [5.708, 9.896, 7.016], [7.229, 10.433, 4.213], [5.388, 3.769, 0.965], [0.12, 9.345, 8.689], [3.055, 7.58, 3.84], [10.714, 9.154, 1.587], [6.604, 2.255, 10.95], [0.264, 8.538, 10.887], [6.447, 7.38, 6.675], [2.198, 8.62, 9.453], [1.321, 2.876, 2.883], [7.107, 5.06, 10.493], [3.607, 1.231, 4.097], [9.135, 3.462, 5.967], [7.81, 11.251, 1.584], [4.295, 7.919, 8.062], [10.675, 4.592, 0.573], [6.441, 6.182, 1.071], [7.525, 3.544, 8.783], [8.067, 9.846, 10.996], [9.227, 2.708, 10.626], [1.392, 3.42, 7.751], [8.124, 0.275, 6.387]], "Si": [[3.949, 11.102, 3.602], [0.808, 1.668, 1.956], [10.039, 5.056, 1.988], [4.086, 2.018, 5.446], [0.888, 4.077, 3.864], [5.651, 4.597, 4.846], [6.768, 10.553, 2.677], [5.544, 5.106, 1.879], [10.69, 3.226, 11.079], [5.805, 8.443, 7.729], [8.875, 0.617, 7.789], [7.818, 2.367, 9.893], [4.384, 10.65, 6.473], [3.376, 6.013, 3.643], [10.71, 7.918, 2.631], [2.848, 8.644, 7.96], [7.96, 8.554, 10.012], [8.481, 10.604, 5.21]]}}, "structure_relaxed_by_dft": {"cubic_cell_side_angstrom": 11.407, "positions_angstrom": {"B": [[1.662, 3.348, 6.422], [10.433, 0.782, 3.877], [9.201, 2.788, 4.808], [1.78, 8.09, 3.818], [0.923, 8.28, 6.039], [7.162, 6.201, 11.308], [7.964, 3.266, 2.655], [2.093, 10.884, 1.698], [9.993, 8.485, 5.359], [0.326, 9.274, 0.665], [10.17, 9.563, 8.693], [7.69, 10.079, 0.875], [7.272, 4.828, 9.172], [6.734, 6.082, 6.966], [6.405, 2.857, 0.782], [0.252, 3.66, 8.489], [0.88, 8.857, 9.706], [9.84, 3.155, 7.112]], "O": [[4.194, 10.232, 4.94], [3.148, 10.173, 7.392], [6.251, 4.773, 3.332], [7.889, 1.022, 9.014], [4.117, 5.753, 2.222], [7.062, 5.825, 8.274], [10.519, 4.089, 7.833], [9.963, 8.231, 4.024], [2.097, 0.831, 1.483], [11.363, 2.119, 0.684], [6.926, 9.228, 1.702], [9.745, 10.763, 8.244], [1.832, 7.896, 6.982], [10.988, 8.056, 6.212], [9.331, 8.586, 9.134], [8.61, 4.343, 2.092], [0.902, 7.653, 2.859], [0.769, 3.758, 5.463], [2.003, 5.223, 3.715], [2.818, 10.38, 2.739], [5.304, 11.174, 2.688], [2.872, 2.863, 6.045], [7.918, 7.263, 10.943], [8.165, 2.868, 3.94], [4.566, 0.884, 6.521], [10.876, 4.642, 3.332], [5.289, 3.058, 5.128], [6.675, 8.658, 9.098], [9.766, 11.103, 4.338], [1.394, 10.078, 0.872], [1.328, 8.87, 4.858], [9.904, 1.853, 7.56], [6.657, 5.118, 6.007], [9.969, 6.664, 1.975], [4.322, 5.532, 4.866], [0.276, 3.477, 9.836], [7.158, 2.511, 1.87], [8.965, 9.22, 5.897], [10.281, 2.001, 4.484], [11.318, 0.631, 2.855], [5.731, 9.92, 7.035], [7.253, 10.457, 4.216], [5.413, 3.791, 0.965], [0.123, 9.385, 8.702], [3.049, 7.593, 3.832], [10.703, 9.156, 1.58], [6.634, 2.267, 10.977], [0.267, 8.585, 10.903], [6.454, 7.394, 6.689], [2.206, 8.65, 9.462], [1.313, 2.871, 2.909], [7.146, 5.078, 10.516], [3.629, 1.227, 4.103], [9.163, 3.479, 5.975], [7.838, 11.275, 1.597], [4.314, 7.947, 8.085], [10.673, 4.593, 0.578], [6.472, 6.2, 1.076], [7.575, 3.552, 8.811], [8.088, 9.871, 11.016], [9.258, 2.692, 10.654], [1.389, 3.398, 7.766], [8.13, 0.267, 6.403]], "Si": [[3.975, 11.121, 3.611], [0.807, 1.669, 1.969], [10.047, 5.061, 1.998], [4.095, 2.023, 5.453], [0.889, 4.09, 3.872], [5.659, 4.609, 4.847], [6.79, 10.568, 2.681], [5.565, 5.128, 1.88], [10.716, 3.226, 11.109], [5.826, 8.464, 7.746], [8.883, 0.618, 7.804], [7.847, 2.366, 9.918], [4.408, 10.677, 6.486], [3.382, 6.027, 3.64], [10.715, 7.93, 2.636], [2.865, 8.669, 7.971], [7.988, 8.577, 10.03], [8.497, 10.623, 5.226]]}}, "run_times": ["melt and quench on the learned potential PET-MAD-S 1.6, 6 runs (99 atoms): 2,762 to 7,239 s each on 4 vCPUs (AMD EPYC, Intel Xeon).", "r²SCAN+rVV10 relaxation in VASP, 6 runs (99 atoms): 215 to 716 s each on 16 vCPUs (AMD EPYC, Intel Xeon).", "r²SCAN response to a field in VASP, 4 runs (99 atoms): 740 to 1,401 s each on 16 vCPUs (AMD EPYC, Intel Xeon).", "r²SCAN response to a field in VASP (again, by damped steps, as the Born charges had missed their sum rule), 3 runs (99 atoms): 1,922 to 1,981 s each on 16 vCPUs (AMD EPYC).", "r²SCAN+rVV10 force constants in VASP, 4 runs (99 atoms): 458 to 884 s each on 16 vCPUs (AMD EPYC, Intel Xeon).", "r²SCAN+rVV10 elastic constants in VASP, 6 runs (99 atoms): 448 to 1,184 s each on 16 vCPUs (AMD EPYC, Intel Xeon).", "HSE06 levels in VASP, 4 runs (99 atoms): 83 to 124 s each on 16 vCPUs (AMD EPYC, Intel Xeon).", "r²SCAN optical spectrum in VASP, 4 runs (99 atoms): 341 to 618 s each on 16 vCPUs (AMD EPYC, Intel Xeon)."]}